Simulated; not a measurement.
{"film": "TaN", "face": "ε-TaN(10-11)", "precursor": "TaF5", "co_reactants": ["(CH3)3CNH2"], "about": "A calculated cycle of thermal atomic layer deposition (ALD), in growth on one face of the film itself, so it says nothing of nucleation on another material. Its values are calculated, and use a measurement only where they say so. The precursor and the process may never have been tried, and volatility wasn't calculated. * marks an adsorbed species, (g) a gas and (s) a solid. Formulas show which atoms are joined, and no multiple bonds.", "caveat": "In rev-vdW-DF2's tests of this slab with Cl, CO and an adatom, a finer k-mesh than the energies' moved an energy of adsorption by up to 0.02 eV (0.7%), a wider cell (where the site was the same) by 0.006 eV (0.3%), and more held layers by 0.03 eV (1.1%), where the percentages are of those energies' mean size. Vibrations are taken on a rigid slab, so by the reduced mass the stretch of a bond to one of its N, other than H's, can be a quarter or more too low. The film is taken to be this form of the crystal, though it may grow in another, or be amorphous.", "series": ["Thermal ALD on ε-TaN(10-11) with (CH3)3CNH2, in which the metal's precursor changes", "Thermal ALD on ε-TaN(10-11) from TaF5, in which the co-reactant changes", "Thermal ALD from TaF5 and (CH3)3CNH2, in which the film or its face changes"], "conditions": "TaF5 at 10 Pa for 2 s, then (CH3)3CNH2 at 100 Pa for 10 s, each followed by 5 s in vacuum. Single TaF5 units are in equilibrium with larger molecules, which are taken to land as such units with no barrier.", "method": {"slab": "The slab was cut from the crystal at rev-vdW-DF2's lattice (a = 5.210, c = 2.913 Å), and is 9.2 Å thick, with its lowest 58% of atoms held and N outermost. In rev-vdW-DF2 it had the lowest surface energy of 12 endings with the film's own formula, of 4 low-index faces that aren't polar, each in its smallest cell.", "dft": "Plane-wave PAW DFT in our DFT code. Each adsorbed fragment and each step was calculated alone on a slab about 11 to 14 Å wide. Learned potentials proposed poses and paths, and rev-vdW-DF2 gave the structures and the adsorbates' harmonic vibrations. r²SCAN+rVV10, optB88-vdW and RPBE are single points on those. optB88-vdW is close kin to rev-vdW-DF2, so their agreement shows little. RPBE has no dispersion, and can leave a molecule unbound on those structures, which acts as a false barrier to its landing, so its kinetics means little for bulky precursors.", "network": "The steps were listed by rule: the loss of each ligand, the scissions of small fragments, chosen transfers of H and of ligands, and the ways to volatile products. A step outside that list may be faster. A metal complex or silane that any of our cycles doses is taken only in the pose in which it lands, even where a step makes it on the face. Some have a form that is lower by 0.2 to about 2 eV, so such a step can be far too slow. A larger ligand breaks down only by the one or two routes that a rough search with the learned potential PET-MAD found easiest, and takes H in one order. That choice matters: for one Ru precursor, adding other cycles' carbon fragments cut the growth 7 to 600 times, and the precursor's own deposition thousands of times. On a nitride the metal can also take one NH3, or a fragment of it, which may have fewer H as ligands leave. It keeps that while its other ligands leave in one assumed order. The metal and its N then join a nitride as at a kink, bare or with one adsorbed O, or in the further run with one halogen, and nitrides can grow in every run. No N bridges two adsorbed metal atoms, and the slab's own N can be bonded to, but leaves only by way of the solid. An amine or a hydrazine gives the metal N only by breaking on the face. For crowding, species with only N, H and the metal count as a co-reactant's, whichever reactant brought their N.", "rates": "Harmonic transition-state theory, on the adsorbates' own modes less a saddle's lowest, with those under 50 cm⁻¹ raised to that, and ideal gases with their full entropy. There's no tunnelling, and equivalent paths count once. Diffusion and a molecule's landing in its adsorbed state are assumed to have no barrier. An atom joins or leaves a solid, with no barrier, as a bare adatom. On a flat face a lone one usually lies well above the solid, so the last ligand may leave more easily at a real step or island. A metal atom can also do so with one of the face's O, as at a kink, and in a further run with one halogen. Either can give etching, which may or may not be real. Where DFT's layers of a compound film's own elements, or of Al or Zn, gather into islands, atoms also pass straight between those and the solids, which can speed etching as well as growth, though a step's values are a lone adatom's. Other atoms first have to leave theirs.", "simulation": "Our own mean-field rate equations, with 15 sites a nm² and nothing fitted to measurements, ran from the clean face for up to 100 cycles. Residues can go on building up for thousands, so even a growth that isn't marked as still changing may later fall, or stop. By-products never return, one with a metal, Si or B but no C or H leaves no faster than its vapour pressure in that functional allows (where it isn't also a reactant, and the calculated solids and 100 Pa of O2 can make it up; RPBE's is often many powers of ten above the others', and can give false etching), and the face keeps its structure. In a cycle, residues stay on top and block the face, and a solid that their chemical potentials favour is only noted. The precursor was also run by itself, on the steps that all its cycles on this face share, and once more with its metal's carbides, nitrides, oxides and phosphides free to grow and one atomic layer of the film within reach. Any carbon of its own can also become graphite, with no barrier, in a third such run, and in no other. In those three its own O, and its N except on a nitride, are crowded as its other fragments are. No other solid has a surface of its own, so the model can miss the growth of an oxide that ends a real window. The cycles ended sooner only where they repeated exactly, or were very slow to integrate. Any others are marked as still changing if their deposit varied by over 5% plus 0.005 atoms a nm² in the last 30, unless they swing. A swing's mean can depend on the time steps. The metal and each calculated compound of the film's two elements can grow, with no barrier to nucleation or to mixing, though a bare metal atom reaches a compound only through its pure solid, and one atomic layer of the earlier film can react in each cycle, or in the whole of a reactant's run by itself. Many windows rest on that depth. Bare foreign adatoms that are under 1e-20 a site name no solid, unless the face also holds islands of them, or bare carbon chains.", "crowding": "A fragment's binding weakens as in DFT's layers of it, or of one with the same two or more atoms other than H, and steeply beyond the densest, which a small cell can make too sharp for a large ligand. Any other, and NH3, is raised by the layer's spreading pressure times its van der Waals footprint, and if it's volatile by at most its binding. Any attraction in DFT's layers is left out, unless single atoms gather into islands. A gas with a calculated vapour pressure counts as volatile above 1e-4 Pa, a sharp switch that can itself start or stop the growth. Only this cycle's own layers lend their curves, so another cycle on this face may crowd the same fragment differently. A molecule that may lie on top of the layer takes almost no room, so one that evaporates slowly can pile up past a layer. A metal complex's saddle is raised as its reactants are, and any other by the mean of its two sides. There are no hydrogen bonds between unlike species, so NH3 and H2O are hindered too much. In 5678 of our rev-vdW-DF2 calculations of a fragment or a saddle in a layer of another, made after this rule was chosen, the mean rise was 0.52 eV, and 0.80 eV by this rule, whose mean error was 0.50 eV (77% of the rises' mean size). 40% of those layers were of O, CO, Cl or F, and 75% on pure metals. A full layer can jam, since a step's products need their whole size in it, which can give a false lack of growth. Growth can be very sensitive to those sizes: making one residue 7% smaller cut one cycle's a hundredfold, and giving fragments that differ only in H their own sizes, in place of one, moved some onsets by over 200 K, in several functionals alike. The model also assumes that H crowds only H, that bare metal atoms crowd only each other, that a co-reactant's own O, N, halogen, Si, B, Al or Zn species crowd only each other (but for O beside a halide or oxide precursor), and that all the rest crowd each other. In DFT's layers those groups do crowd each other. The assumption stands in for a real layer's defects and for reactions on top of it, so the groups' amounts can add up to more than a real face holds. One further run has a single group. Where a layer was calculated in two cells, and its lone fragment binds more strongly in the wider one than in the narrower, that gain is left out, as is any smaller repulsion."}, "checks_against_measurements": ["This model missed our pass mark against published processes (70% of each outcome right, and temperatures within 50 K, better than guessing their median and 75% in order). So did an earlier version, whose cases guided its changes. It ran at its own doses, on flat faces, and is fitted to no case, but wasn't built blind to any. Growth counted, self-limited or not, at any temperature that the paper tried, unless one foreign solid stayed favoured. The figures are rev-vdW-DF2's. Its new cases are too few for a pass. Of 6 processes that grew the metal, it grew it in 3, but all of those are just old cases with one more dose. In 6 that grew an oxide or a nitride, it grew no metal, but nothing else either. For 7 precursors, its temperatures of decomposition were a mean 219 K from the published ones (42% of the absolute temperature; +162 K with its sign), or 120 K (23%; +40 K) if their carbon can become graphite, against 85 K for guessing their median. Many of the published ones are only upper bounds, and one is disputed. On the old cases, which are no test of the changes, it grew the metal in 19 of the 24 that did (RPBE in 4, and rev-vdW-DF2 in 2 if every adsorbate crowds every other), and wrongly in 3 of the 11 that didn't. It was off by 78 K (16%; +58 K) in 18 lowest reported temperatures of growth, against 47 K for guessing, and by 267 K (50%; +255 K) in 8 of decomposition, or 126 K (24%; +37 K) with graphite, against 86 K. Temperatures outside 50 to 650 °C count as those ends, and without graphite 9 of the 15 precursors didn't decompose below 650 °C. Most of the processes that grew the metal burn the ligands of Ru, Rh or Ir, and none confirms the model's growth from a chloride, or of a silicide or an aluminide.", "The model also missed our pass mark on published processes for Co, Cu, Ni, Pt, W and four nitrides, with no silicide or aluminide among them. They were listed beforehand, but the model was then changed after runs on closely related cycles, and a few weren't calculated. In rev-vdW-DF2 it grew the metal in 13 of 15 that did (7 if every adsorbate crowds every other, and 4 in RPBE), though two of those were only a Cu precursor's own decomposition. The count stayed at 13 until more of nitrogen's steps were added, which made it 14, but that came after these results had been seen, so the gain is no test. It grew the metal in just 2 of 12 more that had been set aside as poorer tests. It grew a conducting nitride in 2 of 10 that did, and only from 450 °C. Of 28 that gave an oxide, another nitride or nothing, it wrongly grew the conductor in 11 (4 with that crowding), and nothing in 14. With O₂ or O₃ as the only co-reactant, all 12 processes of Co, Cu, Ni and W really gave oxides, but it gave the metal in 7. It was off by a mean 122 K (23% of the absolute temperature; +89 K with its sign) in 11 lowest reported temperatures of growth, most of all on the nitrides, against 79 K for guessing their median. In 11 temperatures of decomposition, many only bounds and none on Cu or Ni, it was off by 264 K (51%; +264 K), or 135 K (26%; +84 K) with graphite, against 66 K. Those figures count as 650 °C the 2 that didn't grow below that, and the 7 that didn't decompose (1 with graphite).", "Against the tabulated enthalpies of 26 whole reactions of 12 precursors (halides, carbonyls and RuO₄), for each molecule of precursor, the mean absolute error was 1.57 eV (47% of the mean size) in rev-vdW-DF2, 1.59 (47%) in r²SCAN+rVV10, 1.94 (57%) in optB88-vdW and 1.76 (52%) in RPBE. Every one was too far uphill in every method, so the methods' spread doesn't show this error. VASP repeated three of them in all but RPBE, and was a further 0.05 to 0.36 eV uphill (2% to 13% of the error). In rev-vdW-DF2, 93 differences between them of over 0.3 eV (5.1 on average) were 15% off, and 95% had the right sign. So rev-vdW-DF2 missed our pass mark (0.5 eV and 15%). For 3 that burn two precursors' ligands, the mean absolute error was 5.53 eV (8.9% of the mean size) in rev-vdW-DF2, 4.46 (7.1%) in r²SCAN+rVV10, 5.67 (9.1%) in optB88-vdW and 4.88 (7.8%) in RPBE. So rev-vdW-DF2 missed our pass mark (the same).", "Against 15 barriers of small molecules on Ru, Rh, Ir and NiAl, derived from measurements (three are those of functionals that match molecular beams, one of them RPBE), the mean absolute error was 0.41 eV (46% of the mean size) in rev-vdW-DF2, 0.50 (55%) in r²SCAN+rVV10, 0.35 (39%) in optB88-vdW and 0.16 (18%) in RPBE. On average rev-vdW-DF2 put the 7 from the gas 0.56 eV (77%) too low, the 5 splittings on the surface 0.29 eV (31%) too low and the 3 recombinations 0.28 eV (22%) too high. In rev-vdW-DF2, 29 differences between them of over 0.2 eV (0.87 on average) were 58% off, and 86% had the right sign. So rev-vdW-DF2 missed our pass mark (0.2 eV and 25%, with differences under 50% off and 85% right in sign). RPBE met it. Trends between faces are barely tested. No measured case had a halogen, a precursor or a large ligand, or was on Mo or a silicide.", "Against 9 binding energies of H, O and small molecules on Ru, Rh and Ir, derived from measurements, the mean absolute error was 0.33 eV (29% of the mean size) in rev-vdW-DF2, 0.49 (43%) in r²SCAN+rVV10, 0.33 (29%) in optB88-vdW and 0.29 (25%) in RPBE. In rev-vdW-DF2, all of them were too strong. RPBE's error is mostly that of NH₃ and two alkanes, which it binds too weakly or not at all. In rev-vdW-DF2, 7 differences between them of over 0.2 eV (0.61 on average) were 25% off, and 100% had the right sign. So rev-vdW-DF2 missed our pass mark (0.2 eV and 25%, with differences under 50% off and 85% right in sign). Trends between faces are barely tested. No measured case had a halogen, a precursor or a large ligand, or was on Mo or a compound."], "this_network": {"fragments": 114, "steps": {"with a saddle": 197, "with no saddle on their lowest proposed path": 5, "with an estimated top": 14, "dropped, since a fragment of theirs falls apart by itself": 3}, "layers": 13}, "how_steps_are_given": "Each functional's list is the reaction energy and the barrier (electronic, in eV), and log10 of the rate constant per second at 200, 300 and 400 °C. All are for the bare face, and count from reactants that lie apart, so crowding changes them. A rate is the constant times each reactant's coverage, and a landing's is for one site at its dose's pressure. The bonds and the prefactor are rev-vdW-DF2's, and the prefactor goes with the electronic barrier at 300 °C. The lists of fastest steps rank only scissions, chosen transfers and desorption, and not additions or most other reverse steps, which may be faster.", "cycle": {"simulation": "rev-vdW-DF2's at 400 °C", "outcome": "no growth of TaN, with solid C favoured", "route": "A closed route for one unit of film, which doesn't run at any useful rate. It's pieced together from the commonest steps in any of that simulation's cycles, with a preference for taking up a co-reactant and for ordinary by-products.", "net": {"reaction": "TaF5(g) + 5/3 (CH3)3CNH2(g) → TaN(s) + 5/3 CH3C(CH2)CH3(g) + 1/3 N2(g) + 5 HF(g)", "electronic energy, and free energy at 200, 300 and 400 °C with each gas at 1 bar, in eV": {"rev-vdW-DF2": [5.25, 2.09, 1.5, 0.91], "r²SCAN+rVV10": [5.72, 2.56, 1.97, 1.38], "optB88-vdW": [5.46, 2.3, 1.71, 1.12], "RPBE": [5.21, 2.05, 1.46, 0.87]}, "agreement": "The functionals agree on the sign at 300 °C, where they differ by up to 0.51 eV, or 31% of its mean size."}, "doses": [{"dose": "TaF5", "sum": "TaF5(g) + N* → TaN(s) + 5 F*", "steps": [{"step": "TaF5(g) → TaF5*", "rev-vdW-DF2": [-3.34, 0.0, 3.7, 3.6, 3.6], "r²SCAN+rVV10": [-3.92, 0.0, 3.5, 3.6, 3.6], "optB88-vdW": [-3.49, 0.0, 3.7, 3.6, 3.6], "RPBE": [-2.04, 0.0, 3.7, 3.6, 3.6]}, {"step": "TaF5* → TaF4* + F*", "note": "Its lowest proposed path had no saddle. Any further barrier is the height of a pose on that path over the lowest one.", "rev-vdW-DF2": [-1.03, 0.11, 12.4, 12.7, 12.9], "r²SCAN+rVV10": [-1.05, 0.14, 12.1, 12.4, 12.7], "optB88-vdW": [-1.05, 0.11, 12.4, 12.7, 12.9], "RPBE": [-1.01, 0.02, 13.0, 13.1, 13.1], "log10_prefactor": 13.6}, {"step": "TaF4* + N* → TaNF4*", "rev-vdW-DF2": [-0.46, 0.91, 3.2, 4.9, 6.1], "r²SCAN+rVV10": [-0.46, 1.04, 1.8, 3.8, 5.1], "optB88-vdW": [-0.4, 0.95, 2.8, 4.6, 5.8], "RPBE": [-0.5, 0.95, 2.8, 4.6, 5.8], "bonds_at_the_saddle": "Ta–N 3.24 Å", "log10_prefactor": 12.9}, {"step": "TaNF4* → TaNF3* + F*", "rev-vdW-DF2": [-1.05, 0.25, 10.2, 10.6, 11.0], "r²SCAN+rVV10": [-1.07, 0.26, 10.0, 10.5, 10.9], "optB88-vdW": [-1.05, 0.24, 10.2, 10.7, 11.0], "RPBE": [-0.93, 0.26, 10.1, 10.6, 10.9], "bonds_at_the_saddle": "Ta–F 3.02 Å", "log10_prefactor": 12.8}, {"step": "TaNF3* → TaNF2* + F*", "rev-vdW-DF2": [-0.57, 7.7, 8.6, 9.2], "r²SCAN+rVV10": [-0.49, 0.59, 6.5, 7.6, 8.4], "optB88-vdW": [-0.55, 0.46, 7.9, 8.8, 9.4], "RPBE": [-0.68, 0.21, 10.5, 10.9, 11.2], "bonds_at_the_saddle": "Ta–F 3.06 Å", "log10_prefactor": 12.8}, {"step": "TaNF2* → TaNF* + F*", "rev-vdW-DF2": [-0.1, 0.72, 5.4, 6.7, 7.6], "r²SCAN+rVV10": [-0.1, 0.68, 5.7, 7.0, 7.9], "optB88-vdW": [-0.12, 0.7, 5.5, 6.8, 7.7], "RPBE": [-0.29, 0.57, 6.9, 8.0, 8.7], "bonds_at_the_saddle": "Ta–F 3.03 Å", "log10_prefactor": 13.0}, {"step": "TaNF* → TaN* + F*", "rev-vdW-DF2": [0.31, 0.97, 2.3, 4.1, 5.3], "r²SCAN+rVV10": [0.33, 1.01, 1.8, 3.7, 5.0], "optB88-vdW": [0.21, 0.87, 3.3, 4.9, 6.1], "RPBE": [0.31, 1.01, 1.9, 3.7, 5.1], "bonds_at_the_saddle": "Ta–F 2.76 Å", "log10_prefactor": 12.6}, {"step": "TaN* → TaN(s), as at a kink, with no saddle by assumption", "reaction_energy_eV": {"rev-vdW-DF2": -1.39, "r²SCAN+rVV10": -1.53, "optB88-vdW": -1.29, "RPBE": -1.14}}]}, {"dose": "(CH3)3CNH2", "sum": "5/3 (CH3)3CNH2(g) + 5 F* → 5/3 CH3C(CH2)CH3(g) + 1/3 N2(g) + 5 HF(g) + N*", "steps": [{"step": "(CH3)3CNH2(g) → (CH3)3CNH2*", "times": "5/3", "rev-vdW-DF2": [-1.96, 0.0, 5.0, 4.9, 4.9], "r²SCAN+rVV10": [-2.16, 0.0, 5.0, 4.9, 4.9], "optB88-vdW": [-2.07, 0.0, 5.0, 4.9, 4.9], "RPBE": [-1.05, 0.0, 5.0, 4.9, 4.9]}, {"step": "(CH3)3CNH2* → CH3C(CH3)CH3* + NH2*", "times": "5/3", "note": "In DFT further bonds parted beyond its top.", "rev-vdW-DF2": [-0.98, 1.18, 2.8, 4.8, 6.1], "r²SCAN+rVV10": [-1.14, 1.28, 1.7, 3.8, 5.3], "optB88-vdW": [-1.01, 1.13, 3.4, 5.2, 6.5], "RPBE": [-0.53, 1.23, 2.4, 4.4, 5.8], "bonds_at_the_saddle": "C–N 2.50 Å", "log10_prefactor": 15.1}, {"step": "CH3C(CH3)CH3* → CH3C(CH2)CH3* + H*", "times": "5/3", "rev-vdW-DF2": [-1.21, 0.11, 12.6, 12.7, 12.8], "r²SCAN+rVV10": [-1.29, 0.18, 11.9, 12.1, 12.2], "optB88-vdW": [-1.13, 0.12, 12.5, 12.6, 12.7], "RPBE": [-0.89, 0.06, 13.0, 13.1, 13.1], "bonds_at_the_saddle": "C–H 1.47 Å", "log10_prefactor": 13.7}, {"step": "CH3C(CH2)CH3* → CH3C(CH2)CH3(g)", "times": "5/3", "rev-vdW-DF2": [1.93, 1.93, -2.0, 1.5, 3.9], "r²SCAN+rVV10": [2.23, 2.23, -5.2, -1.2, 1.7], "optB88-vdW": [1.9, 1.9, -1.7, 1.7, 4.1], "RPBE": [0.57, 0.57, 12.5, 13.1, 13.1], "log10_prefactor": 18.4}, {"step": "NH2* → NH* + H*", "times": "5/3", "rev-vdW-DF2": [-0.64, 1.0, 4.3, 5.8, 6.9], "r²SCAN+rVV10": [-0.66, 1.03, 3.9, 5.5, 6.7], "optB88-vdW": [-0.66, 1.06, 3.6, 5.3, 6.5], "RPBE": [-0.55, 1.1, 3.2, 4.9, 6.2], "bonds_at_the_saddle": "N–H 1.44 Å", "log10_prefactor": 14.6}, {"step": "NH* → H* + N*", "times": "5/3", "rev-vdW-DF2": [-0.04, 1.58, -2.6, 0.1, 2.0], "r²SCAN+rVV10": [-0.03, 1.64, -3.1, -0.3, 1.6], "optB88-vdW": [-0.07, 1.62, -3.0, -0.2, 1.8], "RPBE": [-0.02, 1.62, -2.9, -0.2, 1.8], "bonds_at_the_saddle": "N–H 1.46 Å", "log10_prefactor": 14.1}, {"step": "2 N* → N2*", "times": "1/3", "rev-vdW-DF2": [1.3, 2.31, -12.0, -7.7, -4.7], "r²SCAN+rVV10": [1.34, 2.43, -13.4, -8.8, -5.6], "optB88-vdW": [1.47, 2.42, -13.2, -8.7, -5.5], "RPBE": [1.51, 2.54, -14.5, -9.8, -6.4], "bonds_at_the_saddle": "N–N 2.07 Å", "log10_prefactor": 12.6}, {"step": "N2* → N2(g)", "times": "1/3", "rev-vdW-DF2": [1.8, 1.8, -2.1, 1.2, 3.4], "r²SCAN+rVV10": [2.04, 2.04, -4.6, -0.9, 1.7], "optB88-vdW": [1.78, 1.78, -1.9, 1.3, 3.6], "RPBE": [0.93, 0.93, 7.2, 8.8, 10.0], "log10_prefactor": 17.0}, {"step": "F* + H* → HF(g)", "times": "5", "note": "No minimum was found for HF*, whose pieces stand for it.", "rev-vdW-DF2": [3.33, 3.33, -20.2, -13.9, -9.6], "r²SCAN+rVV10": [3.6, 3.6, -23.0, -16.3, -11.6], "optB88-vdW": [3.43, 3.43, -21.2, -14.8, -10.3], "RPBE": [2.96, 2.96, -16.2, -10.7, -6.8], "log10_prefactor": 15.4}]}]}, "competing_reactions": {"fastest_steps_of_each_reactant_and_ligand": {"TaF5*": [{"step": "TaF5* → TaF4* + F*", "values": "as above"}, {"step": "TaF5* → TaF5(g)", "rev-vdW-DF2": [3.34, 3.34, -16.6, -10.6, -6.4], "r²SCAN+rVV10": [3.92, 3.92, -22.8, -15.7, -10.8], "optB88-vdW": [3.49, 3.49, -18.2, -11.9, -7.5], "RPBE": [2.04, 2.04, -2.8, 0.8, 3.3], "log10_prefactor": 18.8}, {"step": "TaF5* + H* → TaF4* + F* + H*", "note": "Its top isn't a converged saddle, but is held where a learned potential's was. No minimum was found for HF*, whose pieces stand for it.", "rev-vdW-DF2": [-1.03, -17.4, -12.0, -8.2], "r²SCAN+rVV10": [-1.05, 3.07, -18.8, -13.1, -9.1], "optB88-vdW": [-1.05, 3.04, -18.4, -12.8, -8.9], "RPBE": [-1.01, 3.07, -18.8, -13.1, -9.1], "log10_prefactor": 13.9}], "(CH3)3CNH2*": [{"step": "(CH3)3CNH2* → (CH3)3CNH* + H*", "rev-vdW-DF2": [-1.09, 0.82, 6.1, 7.3, 8.2], "r²SCAN+rVV10": [-1.16, 0.86, 5.7, 7.0, 7.9], "optB88-vdW": [-1.12, 0.85, 5.7, 7.0, 7.9], "RPBE": [-0.76, 0.87, 5.5, 6.8, 7.8], "bonds_at_the_saddle": "N–H 1.35 Å", "log10_prefactor": 14.5}, {"step": "(CH3)3CNH2* → CH3C(CH3)CH3* + NH2*", "values": "as above"}, {"step": "(CH3)3CNH2* → (CH3)3CNH2(g)", "rev-vdW-DF2": [1.96, 1.96, -2.6, 0.8, 3.2], "r²SCAN+rVV10": [2.16, 2.16, -4.7, -0.9, 1.7], "optB88-vdW": [2.07, 2.07, -3.8, -0.1, 2.4], "RPBE": [1.05, 1.05, 7.1, 8.8, 10.0], "log10_prefactor": 18.0}]}, "the_precursor_alone": {"about": "One dose and purge of the precursor on the clean face at 400 °C, in rev-vdW-DF2's simulation.", "gases_given_off_less_taken_up_per_nm2": {"TaF5(g)": -1.3, "TaF4(g)": 0.0089}, "left_on_each_nm2": {"F*": 6.6}, "one_of_its_routes": "TaN(s) + TaF5(g) → Ta2N(s) + 5 F*", "steps": [{"step": "TaF5(g) → TaF5*", "values": "as above"}, {"step": "TaF5* → TaF4* + F*", "values": "as above"}, {"step": "TaNF4* → TaNF3* + F*", "values": "as above"}, {"step": "TaNF3* → TaNF2* + F*", "values": "as above"}, {"step": "TaNF2* → TaNF* + F*", "values": "as above"}, {"step": "TaNF* → TaN* + F*", "values": "as above"}, {"step": "TaN* → TaN(s), as at a kink, with no saddle by assumption", "values": "as above"}, {"step": "2 TaN(s) → Ta2N(s) + N*", "reaction_energy_eV": {"rev-vdW-DF2": 0.68, "r²SCAN+rVV10": 0.75, "optB88-vdW": 0.69, "RPBE": 0.36}}, {"step": "TaF4* + N* → TaNF4*", "values": "as above"}]}, "by_thermodynamics": {"about": "Each reactant's most favourable overall reaction by itself or with the film, whatever its rate, among the calculated solids and this network's gases, by rev-vdW-DF2's free energy at 300 °C.", "TaF5": "none", "(CH3)3CNH2": {"reaction": "5 TaN(s) + (CH3)3CNH2(g) → Ta5N6(s) + 5/4 C(s) + 11/4 CH4(g)", "electronic energy, and free energy at 200, 300 and 400 °C with each gas at 1 bar, in eV": {"rev-vdW-DF2": [-1.38, -2.75, -2.98, -3.21], "r²SCAN+rVV10": [-1.36, -2.74, -2.97, -3.19], "optB88-vdW": [-1.55, -2.92, -3.15, -3.38], "RPBE": [-1.31, -2.68, -2.91, -3.14]}, "agreement": "The functionals agree on the sign at 300 °C, where they differ by up to 0.24 eV, or 8% of its mean size."}}, "decomposition_in_the_gas": {"method": "Single points in Gaussian bases in our DFT code, on PBE0-D3(BJ) structures, for the single steps that a search with the learned potential OrbMol-v2 found likeliest. Saddles have transition-state theory's rates, and bonds that break without one a ceiling, from rejoining at every collision. The rates are for 10 Pa of the vapour in 100 Pa of N2, and are forward ones alone, so less is lost where the products rejoin. Surfaces, chains and routes of several steps aren't counted, and can be far faster. Against 5 measured rates of silanes' and aluminium alkyls' eliminations at high pressure, the rates were off by a mean factor of 18.1 in ωB97M-V, 19.8 in PBE0-D3(BJ) and 86.0 in r²SCAN-D4. As free-energy barriers, in ωB97M-V, 8 differences between them of over 0.2 eV (0.68 on average) were 29% off, and 100% had the right sign. So ωB97M-V missed our pass mark (tenfold, with differences under 50% off and 85% right in sign). No transition metal's rate was checked, nor the slowing at low pressure. These rates aren't in the simulation.", "TaF5": {"fastest_at_400_°C": "TaF5 → TaF4 + F", "log10 of a ceiling on the calculated channels' forward rate per second at 200, 300 and 400 °C": {"ωB97M-V": [-45.5, -34.5, -26.7], "PBE0-D3(BJ)": [-44.6, -33.7, -26.1], "r²SCAN-D4": [-46.8, -35.5, -27.6], "ωB97M(2)": [-45.9, -34.7, -26.9], "CCSD(T)": [-46.9, -35.4, -27.5]}, "notes_on_the_results": {"doubts": ["The splitting of Ta2F10 or Ta3F15 isn't counted as decomposition. In ωB97M-V, 1.77% of the formula units in 10 Pa are single TaF5 at 100 °C, and 100% at 400 °C. The total lacks their reactions with each other, and the oligomers' own channels."]}}, "(CH3)3CNH2": {"fastest_at_400_°C": "(CH3)3CNH2 → CH3C(CH3)NH2 + CH3", "log10 of a ceiling on the calculated channels' forward rate per second at 200, 300 and 400 °C": {"ωB97M-V": [-17.9, -11.6, -7.0], "PBE0-D3(BJ)": [-16.1, -9.9, -5.6], "r²SCAN-D4": [-13.8, -7.9, -3.9], "ωB97M(2)": [-18.6, -12.3, -7.6], "CCSD(T)": [-18.3, -11.8, -7.1]}}}}, "simulated_growth": {"about": "Simulated every 25 °C. Growth is the metal's atoms a nm² in the last cycle, and counts from 0.15. It's unlimited, as in chemical vapour deposition, if it's over 30 or if a dose of the precursor by itself still deposits over a quarter as much after 200 to 1,900 s of it, on the shared steps, which lack any traps or routes that this cycle's add. That deposit may then still be changing, by tenfold or more. What one reactant deposits otherwise is named at about that share, and etching is a net loss of the metal. Such rates assume an endless supply of gas. Self-limited growth needn't be saturated, since the cycle may clear the residues that stop a reactant by itself. A window is where growth is self-limited, the metal's share of the deposit is within 9 at.% of the film's, the precursor doesn't go on depositing with its residues, and no foreign solid is named. One is named only if it's favoured at the end of every dose (in unlimited growth, of the precursor's), among the elements and the incomplete set of compounds, nearly all binary, that were calculated. The face also has to hold over one atom a nm² of each of its foreign elements, even if only in whole ligands, so a solid may be favoured within a window too. Of several, the one that gains most for each of its atoms is named, though another may be more stable. All four functionals put every checked deposition from a halide, a carbonyl or RuO4 too far uphill, by about half of its enthalpy's mean size, so a lack of growth, or etching, may be false even where they agree.", "doubt": "On a nitride the model has only some of the states through which a real cycle may run, and the metal has to lose its halogens and organic ligands before it joins the film. That can decide the outcome, so a lack of growth may be false.", "rev-vdW-DF2": {"outcomes": {"50 to 100 °C": "no growth of TaN", "125 to 650 °C": "no growth of TaN, with solid C favoured"}, "°C": [100, 150, 200, 250, 300, 350, 400], "Ta in a cycle": [0, 0, 0, 0, 0, 0, 0], "N in a cycle": [0, 0, 0, 0, 0, 0, 0], "Ta from the precursor alone": [0, 0, 0, 0, 0.017, 0.019, 0], "at_400_°C_where_the_cycles_give_no_growth": {"left_on_each_nm2": {"CH2CC*": 4.9, "N*": 2.5, "F*": 0.23}, "most_limiting_step": "None was confirmed. Making F* + H* → HF(g) ten times faster both ways raises the growth a few cycles later from -2.6e-06 to 0.00026, the most of 31 tried that pile up no residue, but that gain fades. Over the last 20 of 200 more cycles the mean growth is -1.2e-08 with that haste, and -6.4e-08 without. No other step was followed so long."}}, "r²SCAN+rVV10": {"outcomes": {"50 to 175 °C": "no growth of TaN", "200 to 650 °C": "no growth of TaN, with solid C favoured"}, "°C": [100, 150, 200, 250, 300, 350, 400], "Ta in a cycle": [0, 0, 0, 0, 0, 0, 0], "N in a cycle": [0, 0, 0, 0, 0, 0, 0], "Ta from the precursor alone": [0, 0, 0, 0, 0, 0, 0.03], "at_400_°C_where_the_cycles_give_no_growth": {"left_on_each_nm2": {"CH2CC*": 4.4, "N*": 3.0, "F*": 1.3}}}, "optB88-vdW": {"outcomes": {"50 to 100 °C": "no growth of TaN", "125 to 650 °C": "no growth of TaN, with solid C favoured"}, "°C": [100, 150, 200, 250, 300, 350, 400], "Ta in a cycle": [0, 0, 0, 0, 0, 0, 0], "N in a cycle": [0, 0, 0, 0, 0, 0, 0], "Ta from the precursor alone": [0, 0, 0, 0, 0.018, 0.0099, 0], "at_400_°C_where_the_cycles_give_no_growth": {"left_on_each_nm2": {"CH2CC*": 4.2, "N*": 2.4, "F*": 1.6}}}, "RPBE": {"outcomes": {"50 to 300 °C": "no growth of TaN", "325 to 650 °C": "no growth of TaN, with solid C favoured"}, "°C": [100, 150, 200, 250, 300, 350, 400], "Ta in a cycle": [0, 0, 0, 0, 0, -0.0067, -0.014], "N in a cycle": [0, 0, 0, 0, 0, -0.0063, -0.014], "Ta from the precursor alone": [0, 0, 0, 0.0095, -0.0074, -0.007, -0.019], "still_changing_in_the_last_cycle": "475 to 650 °C", "at_400_°C_where_the_cycles_give_no_growth": {"left_on_each_nm2": {"N*": 3.3, "C2*": 2.7, "F*": 0.9, "CH*": 0.24}}}, "rev-vdW-DF2, if every adsorbate crowds every other": {"50 to 175 °C": "no growth of TaN", "200 to 650 °C": "no growth of TaN, with solid C favoured"}, "rev-vdW-DF2, if a metal atom can join or leave the film with one halogen, as at a kink": {"50 to 100 °C": "no growth of TaN", "125 to 650 °C": "no growth of TaN, with solid C favoured"}}, "one_simulated_cycle": {"about": "Cycle 100 of rev-vdW-DF2's simulation at 400 °C, on each nm². Only the largest amounts are given.", "doses": [{"dose": "TaF5", "gases_given_off_less_taken_up": {}, "left_after_its_purge": {"CH2CC*": 4.9, "N*": 2.5, "F*": 0.24}, "change_in_solids": {}}, {"dose": "(CH3)3CNH2", "gases_given_off_less_taken_up": {"H2(g)": 0.0093, "HF(g)": 0.0068}, "left_after_its_purge": {"CH2CC*": 4.9, "N*": 2.5, "F*": 0.23}, "change_in_solids": {}}], "atoms_still_piling_up_in_each_cycle": {"C": 0.015, "H": 0.0097}}, "simulated_window_up_to_400_°C": {"rev-vdW-DF2": "none", "r²SCAN+rVV10": "none", "optB88-vdW": "none", "RPBE": "none", "agreement": "No functional has one.", "rev-vdW-DF2, if every adsorbate crowds every other": "none", "rev-vdW-DF2, if a metal atom can join or leave the film with one halogen, as at a kink": "none"}}